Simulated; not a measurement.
{"formula": "Y2RuZn4", "space_group": "P4/nmm", "property": "electric field gradients and quadrupole couplings", "method": {"name": "r²SCAN", "program": "dft", "known_error": "In our tests on 74 crystals, 83 quadrupole couplings of various elements lay typically 10% from the measured ones, and within 25% four times in five, though small ones can be far off."}, "notes": ["The gradients are for atoms at rest. Vzz is the tensor's principal value of largest size. A coupling is the size of eQVzz/h, for the isotope's tabulated quadrupole moment Q (Stone, IAEA, INDC(NDS)-0833, 2021). A site's number counts its element's sites in the structure's order."], "caution": "Some of these results are doubtful; see the notes after them.", "structure": {"origin_choice": 2, "cell": {"a": 6.907, "c": 5.285}, "sites": [["Y", "2a", 0.75, 0.25, 0], ["Y", "2c", 0.25, 0.25, 0.2298], ["Ru", "2b", 0.75, 0.25, 0.5], ["Zn", "8j", 0.0636, 0.0636, 0.7051]], "relaxed_in": "r²SCAN", "starting_structure": "a calculated one, made by putting other elements into a structure from the Materials Project or the Crystallography Open Database and relaxing it with the learned potential PET-OMat"}, "values": {"sites": {"Y1": {"Vzz_1e21_V_per_m2": 0.11, "asymmetry": 0.0}, "Y2": {"Vzz_1e21_V_per_m2": 1.32, "asymmetry": 0.0}, "Ru": {"Vzz_1e21_V_per_m2": 14.4, "asymmetry": 0.0, "isotope": "101Ru", "quadrupole_coupling_size_MHz": 160, "highest_NQR_line_MHz": 48.0}, "Zn": {"Vzz_1e21_V_per_m2": -4.89, "asymmetry": 0.65, "Vzz_axis": "at right angles to c", "isotope": "67Zn", "quadrupole_coupling_size_MHz": 14.4, "highest_NQR_line_MHz": 4.04}}}, "ground_state": {"method": "r²SCAN", "program": "dft", "energy_above_hull_meV_per_atom": 0, "magnetic_order": "none"}, "notes_on_the_results": {"notes": ["At Y1, Y2 and Ru, a coarser mesh of k-points may change the gradient by up to a quarter, or by 0.04 × 10²¹ V/m² where it is small."]}, "run_times": {"this_property": ["r²SCAN single point with electric field gradients (14 atoms, 768 k-points): 14 s on 16 vCPUs (AMD EPYC).", "r²SCAN single point with electric field gradients (14 atoms, 350 k-points): 29 s on 4 vCPUs (AMD EPYC).", "Together these used 5.7 vCPU-minutes."]}}